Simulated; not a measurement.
{"series": "Permittivity and gap: perovskite BaZrO₃ with 1 Ga for Zr and 1 M for Zr in 8 formula units, in the lowest arrangement found, stress-free", "what_changes": "M", "about": "These values are gathered from the members' own records, and the series may have further members that aren't given here. A pair of members is compared in the methods that have both. The methods disagree on it if two put it in opposite orders, each by more than any stated margin, and it's otherwise too close to tell if one is within that margin. Signs are counted likewise. A percentage is null where the mean size is within the margin. Agreement between methods doesn't show that they're right.", "quantities": [{"quantity": "1000 over the mean static permittivity", "methods_and_checks": ["DFT in VASP at 0 K, in small ordered cells, from structures that the learned potential PET-MAD proposed. Each functional has its own relaxations. A ferroelectric cell's permittivity is that of one frozen domain. So a dopant or strain that makes it more polar can lower it here, and yet raise it at room temperature, by bringing the Curie point nearer. No such permittivity has a check against measurements. Of the checks against measurements that bear on such cells, r²SCAN+rVV10 passed 2 and missed 1, as the members' records say. It missed the check of changes with doping and alloying. A doped cell is one arrangement in one shape of cell, either of which can decide the sign of a change."], "members": [{"member": "Nb", "note": "As the cell repeats, its added Nb and Ga atoms form endless rows of sites under 4 Å apart. By formal charges, its ions' shifts give a polarisation in µC/cm² of 1.3 in r²SCAN+rVV10, 0 in PBEsol and 0 in the LDA. Its own record lists a doubt.", "r²SCAN+rVV10": 14.2, "PBEsol": 12.6, "LDA": 18.0}, {"member": "Ta", "note": "Its own record lists a doubt.", "r²SCAN+rVV10": 21.6, "PBEsol": 19.1, "LDA": 21.7}], "agreement": {"margin": 0.4, "all methods": {"on_each_member's_sign": {"agree": 2, "disagree": 0}, "on_each_pair's_order": {"agree": 1, "disagree": 0}}, "PBEsol against r²SCAN+rVV10": {"on_each_member's_sign": {"agree": 2, "disagree": 0}, "on_each_pair's_order": {"agree": 1, "disagree": 0}, "mean_difference": -2.05, "mean_absolute_difference_as_percent_of_the_mean_size": 11.5, "mean_absolute_difference_in_changes_between_members_as_percent_of_their_mean_size": 12.2}, "LDA against r²SCAN+rVV10": {"on_each_member's_sign": {"agree": 2, "disagree": 0}, "on_each_pair's_order": {"agree": 1, "disagree": 0}, "mean_difference": 1.95, "mean_absolute_difference_as_percent_of_the_mean_size": 10.9, "mean_absolute_difference_in_changes_between_members_as_percent_of_their_mean_size": 50.0}}}, {"quantity": "the permittivity between fields of ±1 MV/cm along the most polarisable axis", "methods_and_checks": ["DFT in VASP at 0 K, in small ordered cells, from structures that the learned potential PET-MAD proposed. Each functional has its own relaxations. For such cells it has no check against measurements. A doped cell is one arrangement in one shape of cell, either of which can decide the sign of a change."], "members": [{"member": "Nb", "note": "As the cell repeats, its added Nb and Ga atoms form endless rows of sites under 4 Å apart. The field switches it in r²SCAN+rVV10. Its own record lists a doubt.", "r²SCAN+rVV10": 78.9, "PBEsol": 76.5, "LDA": 60.3}, {"member": "Ta", "note": "Its own record lists a doubt.", "r²SCAN+rVV10": 48.7, "PBEsol": 53.9, "LDA": 46.1}], "agreement": {"margin": 1.8, "all methods": {"on_each_member's_sign": {"agree": 2, "disagree": 0}, "on_each_pair's_order": {"agree": 1, "disagree": 0}}, "PBEsol against r²SCAN+rVV10": {"on_each_member's_sign": {"agree": 2, "disagree": 0}, "on_each_pair's_order": {"agree": 1, "disagree": 0}, "mean_difference": 1.4, "mean_absolute_difference_as_percent_of_the_mean_size": 6.0, "mean_absolute_difference_in_changes_between_members_as_percent_of_their_mean_size": 25.2}, "LDA against r²SCAN+rVV10": {"on_each_member's_sign": {"agree": 2, "disagree": 0}, "on_each_pair's_order": {"agree": 1, "disagree": 0}, "mean_difference": -10.6, "mean_absolute_difference_as_percent_of_the_mean_size": 16.6, "mean_absolute_difference_in_changes_between_members_as_percent_of_their_mean_size": 53.0}}}, {"quantity": "the gap, in eV", "methods_and_checks": ["DFT in VASP at 0 K, in small ordered cells, from structures that the learned potential PET-MAD proposed. Each functional has its own relaxations, but for the hybrids and any G₀W₀, which are on the r²SCAN+rVV10 structures. Of the checks against measurements that bear on such cells, HSE06 passed 1 and missed none, as the members' records say. A doped cell is one arrangement in one shape of cell, either of which can decide the sign of a change."], "members": [{"member": "Nb", "note": "As the cell repeats, its added Nb and Ga atoms form endless rows of sites under 4 Å apart. Its own record lists a doubt.", "r²SCAN+rVV10": 3.04, "PBEsol": 2.62, "LDA": 2.64, "HSE06": 4.06, "dielectric-dependent hybrid": 4.36}, {"member": "Ta", "note": "Its own record lists a doubt.", "r²SCAN+rVV10": 3.37, "PBEsol": 2.9, "LDA": 2.9, "HSE06": 4.38, "dielectric-dependent hybrid": 4.69}], "agreement": {"margin": 0.02, "all methods": {"on_each_member's_sign": {"agree": 2, "disagree": 0}, "on_each_pair's_order": {"agree": 1, "disagree": 0}}, "PBEsol against r²SCAN+rVV10": {"on_each_member's_sign": {"agree": 2, "disagree": 0}, "on_each_pair's_order": {"agree": 1, "disagree": 0}, "mean_difference": -0.445, "mean_absolute_difference_as_percent_of_the_mean_size": 13.9, "mean_absolute_difference_in_changes_between_members_as_percent_of_their_mean_size": 15.2}, "LDA against r²SCAN+rVV10": {"on_each_member's_sign": {"agree": 2, "disagree": 0}, "on_each_pair's_order": {"agree": 1, "disagree": 0}, "mean_difference": -0.435, "mean_absolute_difference_as_percent_of_the_mean_size": 13.6, "mean_absolute_difference_in_changes_between_members_as_percent_of_their_mean_size": 21.2}, "HSE06 against r²SCAN+rVV10": {"on_each_member's_sign": {"agree": 2, "disagree": 0}, "on_each_pair's_order": {"agree": 1, "disagree": 0}, "mean_difference": 1.01, "mean_absolute_difference_as_percent_of_the_mean_size": 31.7, "mean_absolute_difference_in_changes_between_members_as_percent_of_their_mean_size": 3.0}, "dielectric-dependent hybrid against r²SCAN+rVV10": {"on_each_member's_sign": {"agree": 2, "disagree": 0}, "on_each_pair's_order": {"agree": 1, "disagree": 0}, "mean_difference": 1.32, "mean_absolute_difference_as_percent_of_the_mean_size": 41.2, "mean_absolute_difference_in_changes_between_members_as_percent_of_their_mean_size": 0.0}}}]}